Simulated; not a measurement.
{"formula": "Y2O2(CN2)", "space_group": "P-3m1", "property": "dielectric response", "method": {"name": "r²SCAN perturbation theory, at 0 K", "program": "dft", "known_error": "In our tests against measurements, in r²SCAN, electronic permittivities of main-group and closed-shell compounds were typically 4% too high (65 crystals), and static ones under 20 were 4% off (85, mostly measured at room temperature)."}, "notes": ["The indices and the reflectance, at normal incidence, hold well below the gap and above the vibrations, and the polarisability is by Clausius and Mossotti's relation. A single permittivity is a mean over directions, and the single index and the reflectance follow from the mean electronic permittivity. The principal indices are listed lowest first, and the birefringence is their spread.", "Tensors have x along a and y in the plane of a and b, and a Born tensor is that of the atom at its site's listed position, with a row for each direction of the field.", "The listed frequencies are harmonic, at Γ and transverse, with each degenerate set given once. Stability away from Γ wasn't calculated.", "The remaining notes are on the crystal's structure and ground state.", "The gap in r²SCAN is typically 20 to 30% too narrow, by our tests."], "caution": "Some of these results are doubtful; see the notes after them.", "values": {"static_permittivity": 11.0, "electronic_permittivity": 3.8, "ionic_permittivity": 7.16, "refractive_index": 1.95, "principal_refractive_indices": [1.85, 1.85, 2.131], "birefringence": 0.281, "reflectance_below_the_gap": 0.103, "electronic_polarisability_Å3_per_formula_unit": 11.2, "static_permittivity_tensor": [[10.2, 0, 0], [0, 10.2, 0], [0, 0, 12.5]], "electronic_permittivity_tensor": [[3.42, 0, 0], [0, 3.42, 0], [0, 0, 4.54]], "born_charges_e": [{"site": "Y", "mean": 3.82, "tensor": [[3.76, 0, 0], [0, 3.76, 0], [0, 0, 3.94]]}, {"site": "C", "mean": 1.53, "tensor": [[-0.14, 0, 0], [0, -0.14, 0], [0, 0, 4.88]]}, {"site": "O", "mean": -2.55, "tensor": [[-2.51, 0, 0], [0, -2.51, 0], [0, 0, -2.64]]}, {"site": "N", "mean": -2.04, "tensor": [[-1.18, 0, 0], [0, -1.18, 0], [0, 0, -3.75]]}], "infrared_active_frequencies_cm-1": [203, 268, 422, 447, 654, 2135], "permittivity_that_each_adds": [2.71, 1.79, 1.75, 0.74, 0.04, 0.13], "other_optical_frequencies_cm-1": [121, 222, 252, 480, 480, 1328], "highest_polar_longitudinal_frequency_cm-1": 2229}, "structure": {"cell": {"a": 3.708, "c": 8.18}, "sites": [["Y", "2d", "1/3", "2/3", 0.3226], ["C", "1a", 0, 0, 0], ["O", "2d", "1/3", "2/3", 0.6033], ["N", "2c", 0, 0, 0.15]], "relaxed_in": "r²SCAN", "starting_structure": "a calculated one from the Materials Project"}, "ground_state": {"method": "r²SCAN", "program": "dft", "energy_above_hull_meV_per_atom": 0, "magnetic_order": "none"}, "notes_on_the_results": {"notes": ["The k-mesh may be coarse for the vibrations. It wasn't refined further, since a small error in their forces would change the static permittivity by under 4%.", "Of the 7.16 that the ions add to the mean permittivity, 2.71 comes from the vibration at 203 cm⁻¹ (kinetic energy 55% N, 27% C and 18% Y), 1.79 from that at 268 cm⁻¹ (53% N, 24% Y and 20% C) and 1.75 from that at 422 cm⁻¹ (87% O and 11% Y). The polar vibrations' mean frequency, weighted by what each adds and taken over inverse squares, is 262 cm⁻¹.", "The lowest optical vibration's kinetic energy is 79% Y and 16% N, and the highest one's 71% C and 29% N.", "The structure's symmetry forbids piezoelectricity."]}, "run_times": {"this_property": ["r²SCAN DFPT Γ-point phonons, permittivity and Born charges with their ground state (7 atoms, 108 k-points, 108-point k-mesh for the density and further k-points of its own for the field's response): 22 s on 4 vCPUs (AMD EPYC)."]}}